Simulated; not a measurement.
{"formula": "BaSc4In5", "space_group": "P4/mmm", "property": "optical response and colour of a metal", "method": {"name": "r²SCAN", "program": "dft", "known_error": "In our tests on 21 metals, its reflectance near 633 nm missed the measured one by 4 percentage points in the median, but by 19 to 28 in copper, TiN and AuAl₂, and in an earlier test by 38 in VN."}, "notes": ["The spectrum is that of independent particles, without local fields or spin–orbit coupling. The free electrons' damping isn't calculated, but taken as 0.1 eV. The transitions between bands are smeared by 0.1 eV, and their lifetimes, which would smooth peaks and dips, are left out.", "A reflectance is a flat surface's at normal incidence, and the colour is that of its mirror reflection in daylight. They and ε are means over polarisations. The film is free-standing and has that mean ε, and the sunlight is AM1.5G. The sphere is far smaller than the wavelength, and a value for a range is a mean over photon energy.", "The lowest plasmon is taken as the first energy at which ε₁ rises through zero with an ε₂ under 2, or under 5 if that zero is sharp. The strongest peak of energy loss can lie far higher. Over 8 eV ε₁ often grazes zero, so the plasmon can be many eV wide, and another zero could have counted. Its energy hasn't been tested against measurement."], "structure": {"cell": {"a": 3.663, "c": 18.592}, "sites": [["Ba", "1a", 0, 0, 0], ["Sc", "2g", 0, 0, 0.2266], ["Sc", "2g", 0, 0, 0.409], ["In", "1d", 0.5, 0.5, 0.5], ["In", "2h", 0.5, 0.5, 0.1373], ["In", "2h", 0.5, 0.5, 0.3182]], "relaxed_in": "r²SCAN", "starting_structure": "a calculated one from the Alexandria database"}, "values": {"unscreened_plasma_energy_of_free_electrons_eV": 3.18, "least_unscreened_plasma_energy_over_polarisations_eV": 1.86, "polarisation_of_plasmon_and_onset": "across c", "lowest_plasmon_eV": 11.7, "interband_onset_eV": null, "reflectance_percent": {"450 nm": 51, "550 nm": 53, "633 nm": 55, "650 nm": 56}, "permittivity_at_633_nm": {"ε1": -2.3, "ε2": 19}, "interband_ε2": {"0.5 eV": 39, "0.75 eV": 39, "1 eV": 41, "1.25 eV": 31, "1.5 eV": 24, "2 eV": 18, "3 eV": 12, "5 eV": 9.9}, "plasmonic_quality_−ε1/ε2_at_633_nm": 0.12, "colour_CIELAB": {"L*": 78, "a*": -1, "b*": 2, "C*": 3}, "sunlight_absorbed_by_an_opaque_piece_percent": 43, "daylight_through_a_10_nm_film_percent": 25, "width_of_hyperbolic_range_eV": 0.0, "absorption_of_a_small_sphere_in_water_um2_per_um3": {"400 to 700 nm": 17, "700 to 1350 nm": 5.1}, "mean_interband_ε2_from_800_to_2500_nm": 35}, "ground_state": {"method": "r²SCAN", "program": "dft", "energy_above_hull_meV_per_atom": 64, "magnetic_order": "none"}, "notes_on_the_results": {"notes": ["The free electrons' plasma energy is 3.18 eV (3.7 across c and 1.9 along c). The plasmon is given for light polarised across c, where the crystal conducts best. That polarisation's ε₁ first rises through zero at 0.59 eV, but with an ε₂ of 38 that is too damped to count as a plasmon. The lowest zero that is sharp, or has little loss, is the plasmon at 11.70 eV.", "Up to 8 eV, the mean ε₂ of the transitions between bands has local peaks of 41 at 0.6 eV, 9.9 at 4.9 eV and 4.1 at 6.7 eV. For light polarised across c, the ε₂ of the transitions between bands is already over 1 at 0.3 eV, the lowest energy that is looked at, so no onset is given. A clear window, in which it stays under 1 just above the plasmon, is looked for only where the plasmon lies under 5 eV.", "At 633 nm, depending on the polarisation, it reflects 54% across c and 58% along c, a contrast of 4 points.", "The absorption of a small sphere of it in water has no strong, clear peak between 0.5 and 5 eV, but rises to 54 μm² per μm³ by 5 eV. The sphere's plasmon needs ε₁ near −3.5 and a small ε₂.", "From 1.30 eV to 1.80 eV, ε₁ is negative for one polarisation and positive for another, and that is the widest of several such stretches. But to count as hyperbolic it has to be larger in size than ε₂ in both, and no such range is 0.05 eV wide. Within that stretch it comes nearest at 1.40 eV, where ε is −4.7 + 26i across c and 4.3 + 22i along c."]}, "run_times": {"this_property": ["r²SCAN single point with independent-particle optics (10 atoms, 288 k-points, 158 bands, k·p interpolation between the k-points): 1.8 min on 4 vCPUs (AMD EPYC)."]}}